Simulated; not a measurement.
{"formula": "V2MoO6", "space_group": "P4_2/mnm", "property": "magnetic ordering temperature, exchange couplings and magnons", "method": {"name": "r²SCAN linear response, with a classical Monte Carlo", "program": "The DFT code and UppASD 6.0.2"}, "notes": ["The spins are turned slightly, with all the electrons free to relax, and the energy is mapped on E = −Σ J e·e over pairs of unit vectors, so a positive J favours parallel spins.", "The response leaves out the U with which the crystal was relaxed.", "The Curie–Weiss temperature is much rougher than an ordering temperature, and can have the wrong sign where couplings compete.", "A coupling's neighbours are the number of such pairs that an atom of its first site has, on average.", "The remaining notes are on the crystal's structure and ground state.", "r²SCAN+U can choose the wrong magnetic order, or give one to a crystal that really has none.", "A U can give moments to a compound with one d electron that really has none, as it does the metal SrVO₃, and VO₂, whose ions really pair."], "caution": "Some of these results are doubtful; see the notes after them.", "structure": {"cell": {"a": 4.527, "c": 9.125}, "sites": [["V", "4e", 0, 0, 0.334], ["Mo", "2a", 0, 0, 0], ["O", "4f", 0.304, 0.304, 0], ["O", "8j", 0.2991, 0.2991, 0.3311]], "relaxed_in": "r²SCAN+U (U = 1 eV on V and 2.7 eV on Mo)", "starting_structure": "a guess, made by putting other elements into another crystal's structure, and relaxing or resizing it with learned potentials"}, "values": {"curie_temperature_K": 430, "mean_field_temperature_K": 497, "curie_weiss_temperature_K": 497, "model_keeps_the_order": true, "magnon_bandwidth_meV": 189, "spin_wave_stiffness_meV_Å2": 581, "exchange_stiffness_pJ_per_m": 10.0, "mean_spins_with_what_they_induce_μB": {"V": 2.0}, "chief_couplings": [{"pair": "V–V", "distance_Å": 3.03, "neighbours": 1, "J_meV": 12.2}, {"pair": "V–V", "distance_Å": 3.55, "neighbours": 4, "J_meV": 12.4}, {"pair": "V–V", "distance_Å": 4.53, "neighbours": 4, "J_meV": 3.2}, {"pair": "V–V", "distance_Å": 5.45, "neighbours": 4, "J_meV": 3.9}, {"pair": "V–V", "distance_Å": 6.4, "neighbours": 2, "J_meV": 3.0}, {"pair": "V–V", "distance_Å": 6.4, "neighbours": 2, "J_meV": 1.2}, {"pair": "V–V", "distance_Å": 7.08, "neighbours": 2, "J_meV": 3.7}, {"pair": "V–V", "distance_Å": 7.08, "neighbours": 2, "J_meV": 1.6}]}, "ground_state": {"method": "r²SCAN+U", "program": "dft", "energy_above_hull_meV_per_atom": 7, "magnetic_order": "ferromagnetic"}, "notes_on_the_results": {"notes": ["An oxide or a halide without a gap is often a false metal, whose couplings can be far from the real crystal's.", "In this calculation it is a metal. The moment on Mo (1.17 μB) counts as induced, and not as a spin. Induced moments are by Hirshfeld's partitioning.", "All of one atom's couplings add up to: V +129 meV. The model fades them out between 12 and 24 Å, and each sum is of the faded ones, though the chief couplings are given whole.", "In the model this order is stable against every small turn, so no spiral, canting or other order lies lower.", "The magnons are from linear spin-wave theory without anisotropy. Their stiffness is the geometric mean of three principal values that run from 440 to 660 meV Å². The higher magnons would be broadened by the electrons' spin flips.", "The response is on a k-mesh of 486 points, with a smearing of 0.1 eV.", "A metal's distant couplings converge slowly. In our test on 142 metals of up to 16 atoms, by the force theorem, a k-mesh 1.5 times as fine, with the couplings faded out by 36 Å, changed the mean-field temperature by a median 1%. It changed those stiffnesses and magnon speeds that we would give as values by a median 3%, and one in ten by over 14%, and it reversed the order's stability against small turns in 9 of the metals.", "The remaining notes are on the crystal's structure and ground state.", "The gap depends on the magnetic order: on the k-points of the final runs in r²SCAN+U, an order with opposed spins at +13.8 meV per V or Mo atom has a gap of about 0.3 eV, where the given order has none.", "The crystal comes out as a metal with its U, which suits insulators: a U favours moments, and an order of charges or orbitals that would open a gap can be missed."]}, "run_times": {"this_property": ["r²SCAN single point (18 atoms, 72 k-points, spin-polarised, light settings): 44 s on 4 vCPUs (AMD EPYC).", "r²SCAN single point with exchange couplings (18 atoms, 486 k-points, spin-polarised): 9.1 min on 16 vCPUs (Intel Xeon).", "UppASD, classical Heisenberg Monte Carlo temperature scan with the model's ground state and spin waves (4 spins and 2,514 couplings per cell, supercells of some thousands of spins): 7.6 min on 2 vCPUs (AMD EPYC).", "Together these used 2.7 vCPU-hours."]}}